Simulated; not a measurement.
{"formula": "Ca2Zn5Si", "space_group": "Cmcm", "property": "plasma frequency and Fermi velocity", "method": {"name": "r²SCAN", "program": "The DFT code and BoltzTraP2 26.3.1", "known_error": "In our tests on 28 metals, its plasma frequencies missed the measured ones by 13% in the median and were mostly too high, most of all in the magnets Fe and FeSn, at 1.7 and 2.6 times the measured."}, "notes": ["BoltzTraP2 interpolated the bands from 855 irreducible k-points. The sums over the Fermi surface are at 300 K, without spin–orbit coupling. The plasma frequency is Drude's, unscreened. All electrons are taken to have one mean free path λ, which isn't calculated. Correlations that make electrons heavier are left out."], "values": {"plasma_frequency_eV": 3.73, "rms_fermi_velocity_1e5_m_per_s": 4.46, "resistivity_times_mean_free_path_1e-16_ohm_m2": 16.9, "lowest_plasma_frequency_eV": 3.12, "highest_plasma_frequency_eV": 4.27, "resistivity_times_mean_free_path_along_best_axis_1e-16_ohm_m2": 14.1, "resistivity_times_mean_free_path_along_worst_axis_1e-16_ohm_m2": 22.6}, "structure": {"cell": {"a": 4.382, "b": 15.732, "c": 8.804}, "sites": [["Ca", "4a", 0, 0, 0], ["Ca", "4c", 0, 0.199, 0.25], ["Zn", "4c", 0, 0.4029, 0.25], ["Zn", "8f", 0, 0.1862, 0.6085], ["Zn", "8f", 0, 0.3506, 0.5223], ["Si", "4c", 0, 0.5583, 0.25]], "relaxed_in": "r²SCAN", "starting_structure": "a calculated one from the Alexandria database"}, "ground_state": {"method": "r²SCAN", "program": "dft", "energy_above_hull_meV_per_atom": 43, "magnetic_order": "none"}, "notes_on_the_results": {"notes": ["The plasma frequency is 4.27 eV along c, 3.71 along a and 3.12 along b, with a root mean square of 3.73. On their own k-mesh, these sums have 0.51 states per eV and atom at the Fermi level.", "The resistivity times λ is 14.1 × 10⁻¹⁶ Ω m² along c, 16.1 along a and 22.6 along b, with a harmonic mean of 16.9."]}, "run_times": {"this_property": ["r²SCAN single point with band energies, 7 runs (16 atoms, 160 k-points): from 12 s (bands at 64 k-points) to 49 s (bands at 855 k-points) on 16 vCPUs (AMD EPYC), summing to 3.4 min.", "BoltzTraP2, band interpolation and Boltzmann transport, 4 runs (16 atoms, 9 bands): from 4 s (64 irreducible k-points) to 9 s (855 irreducible k-points) on 4 vCPUs (AMD EPYC), summing to 22 s.", "Together these used 56 vCPU-minutes."]}}